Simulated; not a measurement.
{"film": "Pt", "face": "Pt(111)", "precursor": "PtF6", "co_reactants": ["H2O"], "about": "A calculated cycle of thermal atomic layer deposition (ALD), in growth on one face of the film itself, so it says nothing of nucleation on another material. Its values are calculated, and use a measurement only where they say so. The precursor and the process may never have been tried, and volatility wasn't calculated. * marks an adsorbed species, (g) a gas and (s) a solid. Formulas show which atoms are joined, and no multiple bonds.", "caveat": "In rev-vdW-DF2's tests of this slab with Cl, CO and an adatom, a finer k-mesh than the energies' moved an energy of adsorption by up to 0.02 eV (1.5%), a wider cell (where the site was the same) by 0.03 eV (1.7%), and more held layers by 0.04 eV (2.7%), where the percentages are of those energies' mean size.", "series": ["Thermal ALD on Pt(111) with H2O, in which the metal's precursor changes", "Thermal ALD on Pt(111) from PtF6, in which the co-reactant changes", "Thermal ALD from PtF6 and H2O, in which the film or its face changes"], "conditions": "PtF6 at 10 Pa for 2 s, then H2O at 100 Pa for 10 s, each followed by 5 s in vacuum.", "method": {"slab": "The slab was cut from the crystal at rev-vdW-DF2's lattice (a = 3.954 Å), and is 6.8 Å thick, with its lowest 50% of atoms held.", "dft": "Plane-wave PAW DFT in our DFT code. Each adsorbed fragment and each step was calculated alone on a slab about 11 to 14 Å wide. Learned potentials proposed poses and paths, and rev-vdW-DF2 gave the structures and the adsorbates' harmonic vibrations. r²SCAN+rVV10, optB88-vdW and RPBE are single points on those. optB88-vdW is close kin to rev-vdW-DF2, so their agreement shows little. RPBE has no dispersion, and can leave a molecule unbound on those structures, which acts as a false barrier to its landing, so its kinetics means little for bulky precursors.", "network": "The steps were listed by rule: the loss of each ligand, the scissions of small fragments, chosen transfers of H and of ligands, and the ways to volatile products. A step outside that list may be faster. A metal complex or silane that any of our cycles doses is taken only in the pose in which it lands, even where a step makes it on the face. Some have a form that is lower by 0.2 to about 2 eV, so such a step can be far too slow.", "rates": "Harmonic transition-state theory, on the adsorbates' own modes less a saddle's lowest, with those under 50 cm⁻¹ raised to that, and ideal gases with their full entropy. There's no tunnelling, and equivalent paths count once. Diffusion and a molecule's landing in its adsorbed state are assumed to have no barrier. An atom joins or leaves a solid, with no barrier, as a bare adatom. On a flat face a lone one usually lies well above the solid, so the last ligand may leave more easily at a real step or island. A metal atom can also do so with one of the face's O, as at a kink, and in a further run with one halogen. Either can give etching, which may or may not be real. Where DFT's layers of a compound film's own elements, or of Al or Zn, gather into islands, atoms also pass straight between those and the solids, which can speed etching as well as growth, though a step's values are a lone adatom's. Other atoms first have to leave theirs.", "simulation": "Our own mean-field rate equations, with 15 sites a nm² and nothing fitted to measurements, ran from the clean face for up to 100 cycles. Residues can go on building up for thousands, so even a growth that isn't marked as still changing may later fall, or stop. By-products never return, one with a metal, Si or B but no C or H leaves no faster than its vapour pressure in that functional allows (where it isn't also a reactant, and the calculated solids and 100 Pa of O2 can make it up; RPBE's is often many powers of ten above the others', and can give false etching), and the face keeps its structure. In a cycle, residues stay on top and block the face, and a solid that their chemical potentials favour is only noted. The precursor was also run by itself, on the steps that all its cycles on this face share, and once more with its metal's carbides, nitrides, oxides and phosphides free to grow and one atomic layer of the film within reach. Any carbon of its own can also become graphite, with no barrier, in a third such run, and in no other. In those three its own O, and its N except on a nitride, are crowded as its other fragments are. No other solid has a surface of its own, so the model can miss the growth of an oxide that ends a real window. The cycles ended sooner only where they repeated exactly, or were very slow to integrate. Any others are marked as still changing if their deposit varied by over 5% plus 0.005 atoms a nm² in the last 30, unless they swing. A swing's mean can depend on the time steps. Bare foreign adatoms that are under 1e-20 a site name no solid, unless the face also holds islands of them, or bare carbon chains.", "crowding": "A fragment's binding weakens as in DFT's layers of it, or of one with the same two or more atoms other than H, and steeply beyond the densest, which a small cell can make too sharp for a large ligand. Any other, and NH3, is raised by the layer's spreading pressure times its van der Waals footprint, and if it's volatile by at most its binding. Any attraction in DFT's layers is left out, unless single atoms gather into islands. A gas with a calculated vapour pressure counts as volatile above 1e-4 Pa, a sharp switch that can itself start or stop the growth. Only this cycle's own layers lend their curves, so another cycle on this face may crowd the same fragment differently. A molecule that may lie on top of the layer takes almost no room, so one that evaporates slowly can pile up past a layer. A metal complex's saddle is raised as its reactants are, and any other by the mean of its two sides. There are no hydrogen bonds between unlike species, so NH3 and H2O are hindered too much. In 5678 of our rev-vdW-DF2 calculations of a fragment or a saddle in a layer of another, made after this rule was chosen, the mean rise was 0.52 eV, and 0.80 eV by this rule, whose mean error was 0.50 eV (77% of the rises' mean size). 40% of those layers were of O, CO, Cl or F, and 75% on pure metals. A full layer can jam, since a step's products need their whole size in it, which can give a false lack of growth. Growth can be very sensitive to those sizes: making one residue 7% smaller cut one cycle's a hundredfold, and giving fragments that differ only in H their own sizes, in place of one, moved some onsets by over 200 K, in several functionals alike. The model also assumes that H crowds only H, that bare metal atoms crowd only each other, that a co-reactant's own O, N, halogen, Si, B, Al or Zn species crowd only each other (but for O beside a halide or oxide precursor), and that all the rest crowd each other. In DFT's layers those groups do crowd each other. The assumption stands in for a real layer's defects and for reactions on top of it, so the groups' amounts can add up to more than a real face holds. One further run has a single group."}, "checks_against_measurements": ["This model missed our pass mark against published processes (70% of each outcome right, and temperatures within 50 K, better than guessing their median and 75% in order). So did an earlier version, whose cases guided its changes. It ran at its own doses, on flat faces, and is fitted to no case, but wasn't built blind to any. Growth counted, self-limited or not, at any temperature that the paper tried, unless one foreign solid stayed favoured. The figures are rev-vdW-DF2's. Its new cases are too few for a pass. Of 6 processes that grew the metal, it grew it in 3, but all of those are just old cases with one more dose. In 6 that grew an oxide or a nitride, it grew no metal, but nothing else either. For 7 precursors, its temperatures of decomposition were a mean 219 K from the published ones (42% of the absolute temperature; +162 K with its sign), or 120 K (23%; +40 K) if their carbon can become graphite, against 85 K for guessing their median. Many of the published ones are only upper bounds, and one is disputed. On the old cases, which are no test of the changes, it grew the metal in 19 of the 24 that did (RPBE in 4, and rev-vdW-DF2 in 2 if every adsorbate crowds every other), and wrongly in 3 of the 11 that didn't. It was off by 78 K (16%; +58 K) in 18 lowest reported temperatures of growth, against 47 K for guessing, and by 267 K (50%; +255 K) in 8 of decomposition, or 126 K (24%; +37 K) with graphite, against 86 K. Temperatures outside 50 to 650 °C count as those ends, and without graphite 9 of the 15 precursors didn't decompose below 650 °C. Most of the processes that grew the metal burn the ligands of Ru, Rh or Ir, and none confirms the model's growth from a chloride, or of a silicide or an aluminide.", "The model also missed our pass mark on published processes for Co, Cu, Ni, Pt, W and four nitrides, with no silicide or aluminide among them. They were listed beforehand, but the model was then changed after runs on closely related cycles, and a few weren't calculated. In rev-vdW-DF2 it grew the metal in 13 of 15 that did (7 if every adsorbate crowds every other, and 4 in RPBE), though two of those were only a Cu precursor's own decomposition. The count stayed at 13 until more of nitrogen's steps were added, which made it 14, but that came after these results had been seen, so the gain is no test. It grew the metal in just 2 of 12 more that had been set aside as poorer tests. It grew a conducting nitride in 2 of 10 that did, and only from 450 °C. Of 28 that gave an oxide, another nitride or nothing, it wrongly grew the conductor in 11 (4 with that crowding), and nothing in 14. With O₂ or O₃ as the only co-reactant, all 12 processes of Co, Cu, Ni and W really gave oxides, but it gave the metal in 7. It was off by a mean 122 K (23% of the absolute temperature; +89 K with its sign) in 11 lowest reported temperatures of growth, most of all on the nitrides, against 79 K for guessing their median. In 11 temperatures of decomposition, many only bounds and none on Cu or Ni, it was off by 264 K (51%; +264 K), or 135 K (26%; +84 K) with graphite, against 66 K. Those figures count as 650 °C the 2 that didn't grow below that, and the 7 that didn't decompose (1 with graphite).", "Against the tabulated enthalpies of 26 whole reactions of 12 precursors (halides, carbonyls and RuO₄), for each molecule of precursor, the mean absolute error was 1.57 eV (47% of the mean size) in rev-vdW-DF2, 1.59 (47%) in r²SCAN+rVV10, 1.94 (57%) in optB88-vdW and 1.76 (52%) in RPBE. Every one was too far uphill in every method, so the methods' spread doesn't show this error. VASP repeated three of them in all but RPBE, and was a further 0.05 to 0.36 eV uphill (2% to 13% of the error). In rev-vdW-DF2, 93 differences between them of over 0.3 eV (5.1 on average) were 15% off, and 95% had the right sign. So rev-vdW-DF2 missed our pass mark (0.5 eV and 15%). For 3 that burn two precursors' ligands, the mean absolute error was 5.53 eV (8.9% of the mean size) in rev-vdW-DF2, 4.46 (7.1%) in r²SCAN+rVV10, 5.67 (9.1%) in optB88-vdW and 4.88 (7.8%) in RPBE. So rev-vdW-DF2 missed our pass mark (the same).", "Against 15 barriers of small molecules on Ru, Rh, Ir and NiAl, derived from measurements (three are those of functionals that match molecular beams, one of them RPBE), the mean absolute error was 0.41 eV (46% of the mean size) in rev-vdW-DF2, 0.50 (55%) in r²SCAN+rVV10, 0.35 (39%) in optB88-vdW and 0.16 (18%) in RPBE. On average rev-vdW-DF2 put the 7 from the gas 0.56 eV (77%) too low, the 5 splittings on the surface 0.29 eV (31%) too low and the 3 recombinations 0.28 eV (22%) too high. In rev-vdW-DF2, 29 differences between them of over 0.2 eV (0.87 on average) were 58% off, and 86% had the right sign. So rev-vdW-DF2 missed our pass mark (0.2 eV and 25%, with differences under 50% off and 85% right in sign). RPBE met it. Trends between faces are barely tested. No measured case had a halogen, a precursor or a large ligand, or was on Mo or a silicide.", "Against 9 binding energies of H, O and small molecules on Ru, Rh and Ir, derived from measurements, the mean absolute error was 0.33 eV (29% of the mean size) in rev-vdW-DF2, 0.49 (43%) in r²SCAN+rVV10, 0.33 (29%) in optB88-vdW and 0.29 (25%) in RPBE. In rev-vdW-DF2, all of them were too strong. RPBE's error is mostly that of NH₃ and two alkanes, which it binds too weakly or not at all. In rev-vdW-DF2, 7 differences between them of over 0.2 eV (0.61 on average) were 25% off, and 100% had the right sign. So rev-vdW-DF2 missed our pass mark (0.2 eV and 25%, with differences under 50% off and 85% right in sign). Trends between faces are barely tested. No measured case had a halogen, a precursor or a large ligand, or was on Mo or a compound."], "this_network": {"fragments": 16, "steps": {"with a saddle": 14, "with an estimated top": 3, "dropped, since a fragment of theirs falls apart by itself": 1}, "layers": 4}, "how_steps_are_given": "Each functional's list is the reaction energy and the barrier (electronic, in eV), and log10 of the rate constant per second at 200, 300 and 400 °C. All are for the bare face, and count from reactants that lie apart, so crowding changes them. A rate is the constant times each reactant's coverage, and a landing's is for one site at its dose's pressure. The bonds and the prefactor are rev-vdW-DF2's, and the prefactor goes with the electronic barrier at 300 °C. The lists of fastest steps rank only scissions, chosen transfers and desorption, and not additions or most other reverse steps, which may be faster.", "cycle": {"simulation": "rev-vdW-DF2's at 400 °C", "outcome": "etching", "route": "A closed route for one unit of film, which doesn't run at any useful rate. It's pieced together from the commonest steps in any of that simulation's cycles, with a preference for taking up a co-reactant and for ordinary by-products.", "net": {"reaction": "PtF6(g) + 3 H2O(g) → Pt(s) + 3/2 O2(g) + 6 HF(g)", "electronic energy, and free energy at 200, 300 and 400 °C with each gas at 1 bar, in eV": {"rev-vdW-DF2": [-1.3, -3.74, -4.21, -4.68], "r²SCAN+rVV10": [-1.33, -3.76, -4.23, -4.7], "optB88-vdW": [-1.11, -3.54, -4.01, -4.48], "RPBE": [-1.49, -3.93, -4.4, -4.87]}, "agreement": "The functionals agree on the sign at 300 °C, where they differ by up to 0.39 eV, or 9% of its mean size.", "by_other_methods": {"about": "Enthalpy at 298 K, partly from measurement. The gases and the solid's free atoms are in each method, in Gaussians, with rev-vdW-DF2's vibrations. The atoms condense by their elements' measured enthalpies of sublimation (CRC Handbook, 2000), and a compound forms from its elements in rev-vdW-DF2. It has no spin–orbit coupling, whose lowering of a heavy atom would put deposition further downhill. No rate or simulation uses it. Against the tabulated enthalpies of 12 reductions of gaseous halides and oxides by H₂, the mean absolute error was 0.46 eV (20% of the mean size) in ωB97M-V, 0.55 (23%) in ωB97M(2) and 0.35 (15%) in CCSD(T). So ωB97M-V missed our pass mark (0.5 eV and 15%). On the 26 reactions by which the slabs' methods were checked, the mean absolute error was 0.72 eV (21% of the mean size) in ωB97M-V, 0.85 (25%) in ωB97M(2) and 0.32 (9.4%) in CCSD(T). On the 3 that burn ligands, the mean absolute error was 1.68 eV (2.7% of the mean size) in ωB97M-V, 1.68 (2.7%) in ωB97M(2) and 0.32 (2.1%) in CCSD(T) (on the 1 that gave a value). No scored case had Rh or Ir.", "enthalpy_at_25_°C_eV": {"CCSD(T)": -3.98, "ωB97M-V": -3.84, "ωB97M(2)": -3.39}}}, "doses": [{"dose": "PtF6", "sum": "Pt(s) + PtF6(g) → 2 PtF3*", "steps": [{"step": "PtF6(g) → PtF6*", "rev-vdW-DF2": [-3.24, 0.0, 3.7, 3.6, 3.6], "r²SCAN+rVV10": [-4.02, 0.0, 3.7, 3.6, 3.6], "optB88-vdW": [-3.43, 0.0, 3.7, 3.6, 3.6], "RPBE": [-2.19, 0.0, 3.7, 3.6, 3.6]}, {"step": "PtF6* → PtF5* + F*", "rev-vdW-DF2": [-0.27, 0.89, 3.9, 5.5, 6.7], "r²SCAN+rVV10": [-0.34, 0.94, 3.4, 5.1, 6.4], "optB88-vdW": [-0.25, 0.87, 4.1, 5.7, 6.9], "RPBE": [0.0, 0.94, 3.4, 5.1, 6.4], "bonds_at_the_saddle": "Pt–F 2.61 Å", "log10_prefactor": 13.4}, {"step": "PtF5* → PtF4* + F*", "rev-vdW-DF2": [-0.47, 0.52, 7.6, 8.5, 9.2], "r²SCAN+rVV10": [-0.53, 0.6, 6.8, 7.9, 8.6], "optB88-vdW": [-0.47, 0.52, 7.6, 8.6, 9.2], "RPBE": [-0.43, 0.59, 6.8, 7.9, 8.7], "bonds_at_the_saddle": "Pt–F 2.41 Å", "log10_prefactor": 13.1}, {"step": "PtF4* → PtF3* + F*", "rev-vdW-DF2": [-0.02, 0.63, 6.2, 7.3, 8.2], "r²SCAN+rVV10": [0.02, 0.65, 6.0, 7.2, 8.0], "optB88-vdW": [0.05, 0.69, 5.6, 6.9, 7.8], "RPBE": [-0.09, 0.68, 5.6, 6.9, 7.8], "bonds_at_the_saddle": "Pt–F 2.40 Å", "log10_prefactor": 12.9}, {"step": "Pt(s) → Pt*", "reaction_energy_eV": {"rev-vdW-DF2": 1.16, "r²SCAN+rVV10": 1.13, "optB88-vdW": 1.11, "RPBE": 1.03}}, {"step": "Pt* + F* → PtF*", "rev-vdW-DF2": [-0.92, 0.17, 10.7, 11.0, 11.2], "r²SCAN+rVV10": [-0.82, 0.13, 11.1, 11.4, 11.5], "optB88-vdW": [-0.91, 0.17, 10.7, 11.0, 11.2], "RPBE": [-1.07, 0.26, 9.8, 10.3, 10.6], "bonds_at_the_saddle": "Pt–F 4.72 Å", "log10_prefactor": 12.5}, {"step": "PtF* + F* → PtF2*", "rev-vdW-DF2": [0.01, 0.29, 9.1, 9.6, 10.0], "r²SCAN+rVV10": [-0.13, 0.33, 8.7, 9.3, 9.7], "optB88-vdW": [-0.04, 0.26, 9.4, 9.9, 10.2], "RPBE": [0.24, 0.31, 8.9, 9.5, 9.9], "bonds_at_the_saddle": "Pt–F 2.04 Å", "log10_prefactor": 12.2}, {"step": "PtF2* + F* → PtF3*", "rev-vdW-DF2": [-0.32, 0.6, 6.1, 7.2, 8.0], "r²SCAN+rVV10": [-0.26, 0.61, 6.0, 7.1, 7.9], "optB88-vdW": [-0.32, 0.59, 6.2, 7.3, 8.0], "RPBE": [-0.42, 0.71, 4.9, 6.2, 7.2], "bonds_at_the_saddle": "Pt–F 2.33 Å", "log10_prefactor": 12.5}]}, {"dose": "H2O", "sum": "2 PtF3* + 3 H2O(g) → 2 Pt(s) + 3/2 O2(g) + 6 HF(g)", "steps": [{"step": "PtF3* → PtF2* + F*", "times": "2", "rev-vdW-DF2": [0.32, 0.92, 3.0, 4.7, 5.9], "r²SCAN+rVV10": [0.26, 0.87, 3.6, 5.2, 6.3], "optB88-vdW": [0.32, 0.91, 3.2, 4.8, 6.0], "RPBE": [0.42, 1.13, 0.8, 2.9, 4.3], "bonds_at_the_saddle": "Pt–F 2.33 Å", "log10_prefactor": 12.8}, {"step": "PtF2* → PtF* + F*", "times": "2", "rev-vdW-DF2": [-0.01, 0.28, 10.3, 10.8, 11.2], "r²SCAN+rVV10": [0.13, 0.45, 8.5, 9.3, 9.9], "optB88-vdW": [0.04, 0.3, 10.1, 10.7, 11.1], "RPBE": [-0.24, 0.06, 12.6, 12.7, 12.8], "bonds_at_the_saddle": "Pt–F 2.04 Å", "log10_prefactor": 13.3}, {"step": "H2O(g) → H2O*", "times": "3", "rev-vdW-DF2": [-0.4, 0.0, 5.3, 5.2, 5.2], "r²SCAN+rVV10": [-0.54, 0.0, 5.3, 5.2, 5.2], "optB88-vdW": [-0.41, 0.0, 5.3, 5.2, 5.2], "RPBE": [0.01, 0.01, 2.9, 3.2, 3.4]}, {"step": "PtF* → Pt* + F*", "times": "2", "rev-vdW-DF2": [0.92, 1.09, 0.8, 2.8, 4.2], "r²SCAN+rVV10": [0.82, 0.95, 2.2, 4.0, 5.2], "optB88-vdW": [0.91, 1.08, 0.9, 2.9, 4.3], "RPBE": [1.07, 1.33, -1.8, 0.7, 2.4], "bonds_at_the_saddle": "Pt–F 4.72 Å", "log10_prefactor": 12.4}, {"step": "H2O* + F* → HF* + OH*", "times": "3", "rev-vdW-DF2": [0.1, 0.1, 12.7, 12.4, 12.2], "r²SCAN+rVV10": [0.15, 0.15, 12.3, 12.2, 12.0], "optB88-vdW": [0.13, 0.13, 12.6, 12.4, 12.1], "RPBE": [0.08, 0.08, 11.4, 11.3, 11.2], "bonds_at_the_saddle": "O–H 1.47 Å, H–F 1.00 Å", "log10_prefactor": 13.3}, {"step": "OH* + F* → HF* + O*", "times": "3", "rev-vdW-DF2": [-0.52, 0.0, 13.0, 13.1, 13.1], "r²SCAN+rVV10": [-0.45, 0.0, 13.0, 13.1, 13.1], "optB88-vdW": [-0.49, 0.0, 13.0, 13.1, 13.1], "RPBE": [-0.63, 0.0, 13.0, 13.1, 13.1], "bonds_at_the_saddle": "F–H 1.08 Å, H–O 1.33 Å", "log10_prefactor": 13.1}, {"step": "HF* → HF(g)", "times": "6", "rev-vdW-DF2": [0.17, 0.17, 11.4, 11.6, 11.7], "r²SCAN+rVV10": [0.24, 0.24, 10.7, 11.0, 11.2], "optB88-vdW": [0.19, 0.19, 11.2, 11.4, 11.5], "RPBE": [0.03, 0.03, 12.9, 12.9, 12.8], "log10_prefactor": 13.1}, {"step": "2 O* → O2*", "times": "3/2", "rev-vdW-DF2": [1.83, 2.17, -9.4, -5.4, -2.5], "r²SCAN+rVV10": [2.08, 2.44, -12.3, -7.8, -4.6], "optB88-vdW": [1.83, 2.15, -9.2, -5.2, -2.4], "RPBE": [1.62, 1.97, -7.4, -3.7, -1.1], "bonds_at_the_saddle": "O–O 2.05 Å", "log10_prefactor": 13.7}, {"step": "O2* → O2(g)", "times": "3/2", "rev-vdW-DF2": [0.86, 0.86, 8.1, 9.6, 10.6], "r²SCAN+rVV10": [0.94, 0.94, 7.3, 8.9, 10.1], "optB88-vdW": [0.85, 0.85, 8.3, 9.8, 10.8], "RPBE": [0.02, 0.02, 13.0, 13.1, 13.1], "log10_prefactor": 17.2}, {"step": "Pt* → Pt(s)", "times": "2", "reaction_energy_eV": {"rev-vdW-DF2": -1.16, "r²SCAN+rVV10": -1.13, "optB88-vdW": -1.11, "RPBE": -1.03}}]}]}, "competing_reactions": {"fastest_steps_of_each_reactant_and_ligand": {"PtF6*": [{"step": "PtF6* + H* → PtF5* + HF*", "note": "Its top isn't a converged saddle, but is held where a learned potential's was.", "rev-vdW-DF2": [-0.76, 0.47, 8.3, 9.1, 9.7], "r²SCAN+rVV10": [-0.64, 0.62, 6.7, 7.8, 8.6], "optB88-vdW": [-0.78, 0.45, 8.5, 9.3, 9.9], "RPBE": [-0.73, 0.44, 8.6, 9.4, 9.9], "log10_prefactor": 13.3}, {"step": "PtF6* → PtF5* + F*", "values": "as above"}, {"step": "PtF6* → PtF6(g)", "rev-vdW-DF2": [3.24, 3.24, -16.8, -11.0, -6.9], "r²SCAN+rVV10": [4.02, 4.02, -25.1, -17.8, -12.7], "optB88-vdW": [3.43, 3.43, -18.8, -12.6, -8.3], "RPBE": [2.19, 2.19, -5.6, -1.7, 1.0], "log10_prefactor": 17.5}], "H2O*": [{"step": "H2O* + F* → HF* + OH*", "values": "as above"}, {"step": "H2O* → H2O(g)", "rev-vdW-DF2": [0.4, 0.4, 11.0, 11.5, 11.9], "r²SCAN+rVV10": [0.54, 0.54, 9.5, 10.3, 10.8], "optB88-vdW": [0.41, 0.41, 10.9, 11.5, 11.8], "RPBE": [-0.01, 0.0, 13.0, 13.1, 13.1], "log10_prefactor": 15.1}, {"step": "H2O* + O* → 2 OH*", "rev-vdW-DF2": [0.62, 0.62, 5.1, 6.2, 7.1], "r²SCAN+rVV10": [0.6, 0.6, 5.3, 6.4, 7.2], "optB88-vdW": [0.62, 0.62, 5.0, 6.2, 7.1], "RPBE": [0.71, 0.71, 4.1, 5.4, 6.4], "bonds_at_the_saddle": "O–H 1.18 Å, H–O 1.24 Å", "log10_prefactor": 11.7}]}, "the_precursor_alone": {"about": "One dose and purge of the precursor on the clean face at 400 °C, in rev-vdW-DF2's simulation.", "gases_given_off_less_taken_up_per_nm2": {"PtF6(g)": -9.5, "PtF4(g)": 8.7, "PtF5(g)": 1.8, "F2(g)": 0.99, "F(g)": 0.069}, "left_on_each_nm2": {"PtF3*": 2.5, "F*": 1.5, "PtF4*": 0.61, "PtF*": 0.083}, "doubt": "For its gases to leave at 400 °C, the model's crowding has to weaken their binding: F2's by at least 1.7 eV. On a real face they may stay, or react in another way.", "one_of_its_routes": "1/4 Pt(s) + PtF6(g) → PtF5(g) + 1/4 PtF4(g)", "steps": [{"step": "PtF6(g) → PtF6*", "values": "as above"}, {"step": "PtF6* → PtF5* + F*", "values": "as above"}, {"step": "PtF5* → PtF5(g)", "rev-vdW-DF2": [3.57, 3.57, -19.2, -12.8, -8.3], "r²SCAN+rVV10": [4.24, 4.24, -26.5, -18.8, -13.4], "optB88-vdW": [3.69, 3.69, -20.6, -13.9, -9.3], "RPBE": [2.23, 2.23, -5.0, -1.1, 1.7], "log10_prefactor": 18.6}, {"step": "Pt(s) → Pt*", "times": "1/4", "values": "as above"}, {"step": "Pt* + F* → PtF*", "times": "1/4", "values": "as above"}, {"step": "PtF* + F* → PtF2*", "times": "1/4", "values": "as above"}, {"step": "PtF2* + F* → PtF3*", "times": "1/4", "values": "as above"}, {"step": "PtF3* + F* → PtF4*", "times": "1/4", "rev-vdW-DF2": [0.02, 0.65, 5.4, 6.6, 7.4], "r²SCAN+rVV10": [-0.02, 0.63, 5.6, 6.8, 7.6], "optB88-vdW": [-0.05, 0.64, 5.6, 6.7, 7.6], "RPBE": [0.09, 0.77, 4.1, 5.5, 6.6], "bonds_at_the_saddle": "Pt–F 2.40 Å", "log10_prefactor": 12.3}, {"step": "PtF4* → PtF4(g)", "times": "1/4", "rev-vdW-DF2": [2.74, 2.74, -11.7, -6.8, -3.4], "r²SCAN+rVV10": [3.36, 3.36, -18.2, -12.2, -7.9], "optB88-vdW": [2.87, 2.87, -13.0, -7.9, -4.3], "RPBE": [1.48, 1.48, 1.7, 4.3, 6.1], "log10_prefactor": 17.3}]}, "by_thermodynamics": {"about": "Each reactant's most favourable overall reaction by itself or with the film, whatever its rate, among the calculated solids and this network's gases, by rev-vdW-DF2's free energy at 300 °C.", "PtF6": {"reaction": "1/2 Pt(s) + PtF6(g) → 3/2 PtF4(s)", "electronic energy, and free energy at 200, 300 and 400 °C with each gas at 1 bar, in eV": {"rev-vdW-DF2": [-2.08, -0.97, -0.75, -0.54], "r²SCAN+rVV10": [-2.85, -1.74, -1.52, -1.31], "optB88-vdW": [-2.51, -1.4, -1.18, -0.97], "RPBE": [-0.98, 0.13, 0.35, 0.56]}, "agreement": "The functionals disagree on the sign at 300 °C, where they differ by up to 1.87 eV, or 197% of its mean size."}, "H2O": "none"}, "decomposition_in_the_gas": {"method": "Single points in Gaussian bases in our DFT code, on PBE0-D3(BJ) structures, for the single steps that a search with the learned potential OrbMol-v2 found likeliest. Saddles have transition-state theory's rates, and bonds that break without one a ceiling, from rejoining at every collision. The rates are for 10 Pa of the vapour in 100 Pa of N2, and are forward ones alone, so less is lost where the products rejoin. Surfaces, chains and routes of several steps aren't counted, and can be far faster. Against 5 measured rates of silanes' and aluminium alkyls' eliminations at high pressure, the rates were off by a mean factor of 18.1 in ωB97M-V, 19.8 in PBE0-D3(BJ) and 86.0 in r²SCAN-D4. As free-energy barriers, in ωB97M-V, 8 differences between them of over 0.2 eV (0.68 on average) were 29% off, and 100% had the right sign. So ωB97M-V missed our pass mark (tenfold, with differences under 50% off and 85% right in sign). No transition metal's rate was checked, nor the slowing at low pressure. These rates aren't in the simulation.", "PtF6": {"fastest_at_400_°C": "PtF6 → PtF5 + F", "log10 of a ceiling on the calculated channels' forward rate per second at 200, 300 and 400 °C": {"ωB97M-V": [-3.0, -0.1, 1.7], "PBE0-D3(BJ)": [-5.3, -1.9, 0.3], "r²SCAN-D4": [-11.3, -6.4, -3.2], "ωB97M(2)": [-4.5, -1.3, 0.8], "CCSD(T)": [-3.0, -0.2, 1.7]}}, "H2O": {"fastest_at_400_°C": "H2O → OH + H", "log10 of a ceiling on the calculated channels' forward rate per second at 200, 300 and 400 °C": {"ωB97M-V": [-45.4, -36.0, -29.4], "PBE0-D3(BJ)": [-44.1, -35.0, -28.5], "r²SCAN-D4": [-44.1, -34.9, -28.5], "ωB97M(2)": [-45.7, -36.3, -29.6], "CCSD(T)": [-45.7, -36.3, -29.6]}}}}, "simulated_growth": {"about": "Simulated every 25 °C. Growth is the metal's atoms a nm² in the last cycle, and counts from 0.15. It's unlimited, as in chemical vapour deposition, if it's over 30 or if a dose of the precursor by itself still deposits over a quarter as much after 200 to 1,900 s of it, on the shared steps, which lack any traps or routes that this cycle's add. That deposit may then still be changing, by tenfold or more. What one reactant deposits otherwise is named at about that share, and etching is a net loss of the metal. Such rates assume an endless supply of gas. Self-limited growth needn't be saturated, since the cycle may clear the residues that stop a reactant by itself. A window is where growth is self-limited, the metal's share of the deposit is within 9 at.% of the film's, the precursor doesn't go on depositing with its residues, and no foreign solid is named. One is named only if it's favoured at the end of every dose (in unlimited growth, of the precursor's), among the elements and the incomplete set of compounds, nearly all binary, that were calculated. The face also has to hold over one atom a nm² of each of its foreign elements, even if only in whole ligands, so a solid may be favoured within a window too. Of several, the one that gains most for each of its atoms is named, though another may be more stable. All four functionals put every checked deposition from a halide, a carbonyl or RuO4 too far uphill, by about half of its enthalpy's mean size, so a lack of growth, or etching, may be false even where they agree.", "doubt": "PtF4 or PtF5 leaves as fast as its vapour pressure in the model allows at 50 to 75 °C in rev-vdW-DF2; 175 to 225 °C in r²SCAN+rVV10; 125 to 150 °C in optB88-vdW. That rate is an upper bound, and the pressure can be several powers of ten off, so any etching, onset or end of growth there is unsure. Near or below the simulated amounts of O*, DFT's layers rebuild the face or react, so their saturation is unsure, and a real face may go on reacting.", "rev-vdW-DF2": {"outcomes": {"50 to 175 °C": "no growth of Pt, with solid PtO2 favoured", "200 to 300 °C": "no growth of Pt", "325 to 650 °C": "etching"}, "°C": [100, 150, 200, 250, 300, 350, 400], "Pt in a cycle": [0, 0, 0, 0, 0, -0.47, -0.86], "Pt from the precursor alone": [0, 0, 0, 0, 0, -4.3, -4.1], "at_300_°C_where_the_cycles_give_no_growth": {"left_on_each_nm2": {"O*": 4.7}}}, "r²SCAN+rVV10": {"outcomes": {"50 to 75 °C": "no growth of Pt, with solid PtO2 favoured", "100 to 225 °C": "self-limited growth, with solid PtO2 favoured", "250 to 300 °C": "no growth of Pt", "325 to 650 °C": "etching"}, "°C": [100, 150, 200, 250, 300, 350, 400], "Pt in a cycle": [0.19, 0.94, 1.8, 0, 0, -0.22, -0.27], "Pt from the precursor alone": [0, 0, 0, 0, 0, -4.1, -4.1], "at_75_°C_where_the_cycles_give_no_growth": {"left_on_each_nm2": {"PtF3*": 3.7, "O*": 2.2}, "most_limiting_step": "PtF3* → PtF2* + F*, in the dose and purge of H2O. Its barrier on the bare face is 0.87 eV. Made ten times faster both ways, it raises the growth a few cycles later from 0.0014 to 0.0076, the most of 1 tried that pile up no residue. Over the last 20 of 200 more cycles the mean growth is 0.0076 with that haste, and 0.0015 without."}}, "optB88-vdW": {"outcomes": {"50 to 75 °C": "no growth of Pt, with solid PtO2 favoured", "100 to 150 °C": "self-limited growth, with solid PtO2 favoured", "175 °C": "self-limited growth", "200 to 275 °C": "no growth of Pt", "300 to 650 °C": "etching"}, "°C": [100, 150, 200, 250, 300, 350, 400], "Pt in a cycle": [0.46, 1.6, 0, 0, -0.56, -0.39, -0.64], "Pt from the precursor alone": [0, 0, 0, 0, -4.0, -4.2, -4.2], "at_75_°C_where_the_cycles_give_no_growth": {"left_on_each_nm2": {"PtF3*": 3.4, "O*": 1.1, "PtF*": 0.98}, "most_limiting_step": "None was confirmed. Making PtF* → Pt* + F* ten times faster both ways raises the growth a few cycles later from 0.013 to 0.25, the most of 8 tried that pile up no residue, but that gain fades. Over the last 20 of 200 more cycles the mean growth is 0.042 with that haste, and 0.021 without. No other step was followed so long."}}, "RPBE": {"outcomes": {"50 to 125 °C": "no growth of Pt, with solid Pt3O4 favoured", "150 to 650 °C": "etching"}, "°C": [100, 150, 200, 250, 300, 350, 400], "Pt in a cycle": [0, -0.68, -3.2, -9.0, -210, -3300, -47000], "Pt from the precursor alone": [0, 0, -0.11, -10, -220, -3400, -47000], "at_125_°C_where_the_cycles_give_no_growth": {"left_on_each_nm2": {"O*": 5.0}}}, "rev-vdW-DF2, if every adsorbate crowds every other": {"50 to 175 °C": "no growth of Pt, with solid PtO2 favoured", "200 to 300 °C": "no growth of Pt", "325 to 650 °C": "etching"}, "rev-vdW-DF2, if a metal atom can join or leave the film with one halogen, as at a kink": {"50 °C": "no growth of Pt, with solid PtO2 favoured", "75 to 125 °C": "etching, with solid PtO2 favoured", "150 to 200 °C": "etching, with solid Pt3O4 favoured", "225 °C": "etching", "250 °C": "etching, with solid Pt3O4 favoured", "275 to 650 °C": "etching"}}, "one_simulated_cycle": {"about": "Cycle 3 of rev-vdW-DF2's simulation at 400 °C, on each nm². Only the largest amounts are given.", "doses": [{"dose": "PtF6", "gases_given_off_less_taken_up": {"PtF6(g)": -9.5, "PtF4(g)": 8.5, "PtF5(g)": 1.8, "O2(g)": 1.2, "F2(g)": 0.98, "F(g)": 0.069}, "left_after_its_purge": {"PtF3*": 2.5, "F*": 1.5, "PtF4*": 0.61, "PtF*": 0.083}}, {"dose": "H2O", "gases_given_off_less_taken_up": {"HF(g)": 12, "H2O(g)": -5.8, "O2(g)": 1.7, "H2(g)": 0.012}, "left_after_its_purge": {"O*": 2.4}}]}, "simulated_window_up_to_400_°C": {"rev-vdW-DF2": "none", "r²SCAN+rVV10": "none", "optB88-vdW": "175 °C", "RPBE": "none", "agreement": "The functionals disagree on whether there is one.", "rev-vdW-DF2, if every adsorbate crowds every other": "none", "rev-vdW-DF2, if a metal atom can join or leave the film with one halogen, as at a kink": "none", "self-limited growth, without the window's other conditions": {"rev-vdW-DF2": "none", "r²SCAN+rVV10": "100 to 225 °C", "optB88-vdW": "100 to 175 °C", "RPBE": "none"}}}